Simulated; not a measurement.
{"material": "amorphous Si₅₄Ca₄₆ oxide", "family": "silicate glasses and oxynitrides", "design": {"base": "Si", "second": "Ca", "second_percent": 46, "third": null, "third_percent": 0, "fourth": null, "fourth_percent": 0, "nitrogen": 0}, "nominal_atomic_percent": {"Ca": 18.11, "O": 60.63, "Si": 21.26}, "method": "One cell of this glass, which learned potentials quenched from the melt and DFT then relaxed. One cell's values scatter about the glass's. Springs kept the hot anions from pairing. So fast a quench leaves more disorder than a real glass has, and the composition may really crystallise or unmix. VASP then calculated the cells in r²SCAN+rVV10 at one k-point, without spin. A cell counts as relaxed if no force is over 0.15 eV/Å. A learned potential proposes how the ions follow a strain or a field, and directions in which it slides are pinned. That can leave one cell's modulus a fifth too high. The moduli are Voigt's averages, an upper bound. Neighbours are counted within 1.32 times the cation's usual distance to its three nearest anions, and their means are over the cations. The mean bond length averages each kind of bond's median. The formation energy is from the elements' crystals and molecules, whose runs had their own cutoff and k-meshes, with no correction. The electrons' responses are plain r²SCAN's. The spectrum is of independent electrons on a finer mesh, with the empty bands raised by HSE06's shift. Tauc's line is fitted where α is 30,000 to 200,000 per cm, and no gap is given where it ends well below the cells' lowest transitions. The index is at 633 nm, from ε∞ in a finite field, with that spectrum's dispersion.", "check_against_measurements": {"summary": "Against measurements on dense films and bulk glasses of oxides and oxynitrides, this method's mean error, and its root-mean-square error in a change, were: density 1% low and 5% (45 cases); Young's modulus 18% low and 21% (29 cases); index 1% high and 3% (34 cases); dielectric constant κ 3% low and 37% (76 cases); Tauc gap 13% low and 23% (31 cases, and 1 with no value). Over amorphous materials of all sorts, they were 1% high and 2% for 50 bond lengths, and 1% high and 13% for 53 coordination numbers. No formation energy or thermal conductivity was compared.", "properties": {"density": {"bar": "met", "least_change_taken_as_resolved": "12%"}, "Young's modulus": {"bar": "missed, with an error in a change of 21% (23% among films), against a bar of 11% and 64% for predicting no change", "least_change_taken_as_resolved": "26%"}, "refractive index": {"bar": "missed, with an error in a change of 4.1% among films, against a bar of 3.5% and 19% for predicting no change", "least_change_taken_as_resolved": "7%"}, "dielectric constant κ": {"bar": "missed, with an error in a change of 37% (45% among films), against a bar of 15% and 90% for predicting no change", "least_change_taken_as_resolved": "57%"}, "Tauc gap": {"bar": "missed, with an error in a change of 23%, against a bar of 9% and 39% for predicting no change", "least_change_taken_as_resolved": "26%"}, "mean bond length": {"bar": "missed, with an error in a change of 2.7% among films, against a bar of 2% and 22% for predicting no change", "least_change_taken_as_resolved": "4%"}, "mean coordination number": {"bar": "missed, with an error in a change of 13% (15% among films), against a bar of 10% and 69% for predicting no change", "least_change_taken_as_resolved": "17%"}}}, "atoms_in_the_cell": {"Ca": 18, "O": 60, "Si": 21}, "density_g_per_cm3": 2.726, "youngs_modulus_gpa": 83.466, "mean_coordination": 4.923, "mean_bond_length_angstrom": 2.048, "formation_energy_ev_per_atom": -3.218, "static_dielectric_constant": 7.217, "refractive_index": 1.614, "tauc_gap_ev": 6.336, "bulk_modulus_gpa": 64.325, "shear_modulus_gpa": 32.509, "electronic_dielectric_constant": 2.566, "hse06_gap_between_levels_at_gamma_ev": 5.654, "failures": [], "structure_from_the_learned_potential": {"cubic_cell_side_angstrom": 11.161, "positions_angstrom": {"Ca": [[7.206, 6.939, 2.251], [1.896, 1.706, 6.175], [5.133, 6.64, 4.99], [2.493, 4.923, 3.311], [8.957, 6.989, 10.139], [8.808, 7.791, 6.166], [1.613, 9.836, 3.647], [7.931, 1.124, 2.499], [10.246, 5.356, 3.288], [7.918, 10.419, 8.207], [3.489, 5.166, 7.966], [1.504, 0.891, 0.359], [10.053, 2.845, 8.458], [4.354, 1.714, 3.75], [4.441, 2.87, 0.287], [0.599, 4.474, 11.071], [4.954, 1.804, 8.439], [0.233, 8.973, 9.399]], "O": [[7.908, 10.347, 3.999], [5.463, 10.8, 4.762], [10.358, 9.799, 3.985], [4.967, 6.709, 7.24], [2.353, 7.737, 0.818], [3.468, 6.987, 3.163], [10.634, 5.02, 9.072], [6.083, 10.655, 2.352], [3.108, 5.569, 5.59], [2.634, 3.01, 7.828], [1.313, 2.941, 1.542], [9.899, 5.416, 6.555], [6.247, 1.669, 10.529], [7.235, 7.866, 0.169], [0.715, 2.457, 9.769], [5.344, 7.992, 9.464], [6.017, 0.084, 7.42], [6.465, 2.59, 3.184], [1.809, 9.444, 8.076], [8.881, 5.198, 1.211], [7.908, 4.317, 10.036], [6.204, 8.327, 3.809], [3.994, 9.679, 6.57], [10.177, 7.455, 8.082], [2.038, 8.098, 5.701], [3.197, 1.638, 9.993], [10.805, 2.37, 6.339], [0.989, 0.62, 2.699], [9.21, 10.156, 6.352], [0.737, 6.023, 4.592], [3.699, 9.468, 2.203], [4.116, 1.247, 6.133], [9.113, 9.344, 9.936], [4.28, 3.714, 2.46], [8.858, 3.689, 4.997], [7.122, 6.225, 8.689], [8.448, 2.574, 0.606], [4.928, 7.43, 0.972], [8.293, 0.148, 0.375], [2.219, 2.572, 4.068], [2.68, 4.225, 10.137], [1.202, 6.101, 7.276], [8.577, 1.348, 9.221], [6.403, 4.222, 1.058], [10.849, 2.925, 3.614], [5.217, 9.852, 0.063], [11.114, 7.291, 10.995], [5.504, 4.015, 8.726], [7.515, 5.968, 5.698], [9.336, 1.094, 4.529], [3.964, 0.801, 1.483], [10.989, 10.622, 11.129], [1.748, 10.666, 5.665], [7.898, 3.96, 7.487], [9.234, 9.342, 1.556], [0.815, 5.76, 1.792], [6.193, 5.336, 3.426], [0.355, 8.314, 2.331], [7.083, 8.462, 7.435], [9.207, 7.444, 3.427]], "Si": [[2.351, 9.483, 6.605], [7.822, 1.456, 10.62], [5.746, 8.299, 10.986], [1.095, 2.2, 2.955], [0.841, 7.238, 1.154], [7.933, 4.133, 0.494], [10.02, 2.525, 4.98], [3.621, 7.826, 1.847], [2.258, 2.828, 9.384], [6.36, 9.883, 3.786], [9.997, 8.685, 2.81], [9.463, 10.155, 0.121], [4.901, 11.001, 6.307], [6.971, 4.605, 8.714], [8.431, 4.786, 6.161], [1.766, 6.46, 5.727], [6.079, 7.418, 8.111], [5.862, 4.003, 2.651], [10.809, 5.996, 7.813], [9.26, 10.655, 4.872], [4.707, 10.559, 1.431]]}}, "structure_relaxed_by_dft": {"cubic_cell_side_angstrom": 11.142, "positions_angstrom": {"Ca": [[7.219, 6.93, 2.251], [1.889, 1.71, 6.173], [5.122, 6.622, 4.976], [2.48, 4.904, 3.311], [8.948, 6.961, 10.12], [8.801, 7.775, 6.139], [1.628, 9.821, 3.631], [7.911, 1.121, 2.503], [10.223, 5.345, 3.279], [7.907, 10.397, 8.194], [3.479, 5.161, 7.951], [1.494, 0.877, 0.348], [10.029, 2.84, 8.443], [4.345, 1.709, 3.756], [4.4, 2.886, 0.302], [0.574, 4.455, 11.066], [4.942, 1.801, 8.441], [0.222, 8.968, 9.384]], "O": [[7.903, 10.326, 4.013], [5.455, 10.774, 4.767], [10.358, 9.788, 3.985], [4.953, 6.693, 7.219], [2.355, 7.717, 0.806], [3.46, 6.967, 3.156], [10.604, 5.01, 9.063], [6.078, 10.652, 2.36], [3.1, 5.548, 5.581], [2.619, 3.019, 7.81], [1.341, 2.932, 1.528], [9.879, 5.408, 6.543], [6.224, 1.677, 10.526], [7.239, 7.839, 0.168], [0.698, 2.442, 9.75], [5.352, 7.995, 9.432], [6.006, 0.085, 7.433], [6.453, 2.586, 3.182], [1.797, 9.45, 8.068], [8.868, 5.198, 1.21], [7.897, 4.314, 10.016], [6.188, 8.307, 3.787], [3.992, 9.649, 6.571], [10.16, 7.45, 8.071], [2.034, 8.081, 5.696], [3.186, 1.644, 9.978], [10.79, 2.385, 6.323], [0.99, 0.61, 2.683], [9.221, 10.146, 6.359], [0.724, 6.01, 4.586], [3.705, 9.449, 2.191], [4.107, 1.239, 6.138], [9.08, 9.32, 9.92], [4.266, 3.714, 2.466], [8.847, 3.696, 4.963], [7.122, 6.222, 8.657], [8.438, 2.567, 0.609], [4.925, 7.408, 0.953], [8.266, 0.141, 0.388], [2.218, 2.558, 4.066], [2.652, 4.23, 10.122], [1.2, 6.085, 7.27], [8.559, 1.343, 9.21], [6.386, 4.212, 1.049], [10.84, 2.924, 3.588], [5.232, 9.84, 0.065], [11.084, 7.281, 10.978], [5.487, 4.018, 8.708], [7.493, 5.969, 5.685], [9.324, 1.099, 4.521], [3.958, 0.81, 1.483], [10.958, 10.592, 11.124], [1.759, 10.652, 5.641], [7.885, 3.946, 7.463], [9.207, 9.307, 1.566], [0.815, 5.742, 1.79], [6.194, 5.337, 3.413], [0.364, 8.293, 2.333], [7.07, 8.455, 7.383], [9.2, 7.43, 3.455]], "Si": [[2.347, 9.467, 6.595], [7.799, 1.449, 10.61], [5.753, 8.286, 10.959], [1.104, 2.19, 2.941], [0.843, 7.222, 1.151], [7.92, 4.127, 0.493], [10.01, 2.532, 4.955], [3.623, 7.807, 1.837], [2.24, 2.829, 9.365], [6.356, 9.865, 3.787], [9.988, 8.669, 2.821], [9.428, 10.123, 0.133], [4.896, 10.973, 6.311], [6.962, 4.6, 8.692], [8.412, 4.781, 6.138], [1.76, 6.446, 5.718], [6.073, 7.413, 8.075], [5.852, 4.0, 2.648], [10.787, 5.987, 7.804], [9.26, 10.643, 4.875], [4.709, 10.551, 1.425]]}}, "run_times": ["melt and quench on the learned potential PET-MAD-S 1.6 (with VASP's single points, to correct its pressure), 6 runs (99 atoms): 5,207 to 6,918 s each on 4 vCPUs (AMD EPYC).", "r²SCAN+rVV10 relaxation in VASP, 6 runs (99 atoms): 502 to 2,228 s each on 16 vCPUs (AMD EPYC).", "r²SCAN response to a field in VASP, 4 runs (99 atoms): 936 to 1,716 s each on 16 vCPUs (AMD EPYC, Intel Xeon).", "r²SCAN+rVV10 force constants in VASP, 4 runs (99 atoms): 556 to 968 s each on 16 vCPUs (AMD EPYC, Intel Xeon).", "r²SCAN+rVV10 elastic constants in VASP, 6 runs (99 atoms): 970 to 2,427 s each on 16 vCPUs (AMD EPYC).", "HSE06 levels in VASP, 4 runs (99 atoms): 161 to 261 s each on 16 vCPUs (AMD EPYC, Intel Xeon).", "r²SCAN optical spectrum in VASP, 4 runs (99 atoms): 667 to 1,109 s each on 16 vCPUs (AMD EPYC)."]}